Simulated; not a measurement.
{"step": "Co(acac)2* → Co(acac)* + acac*", "covered_by": "CH3*, 6 in the cell, or 4.0 a nm²", "abbreviations": {"acac": "acetylacetonate, C5H7O2"}, "face": "CoSi₂(111)", "about": "Part of a network of reactions for the thermal atomic layer deposition of CoSi2 on itself. The slab was cut from the crystal at rev-vdW-DF2's lattice (a = 5.349 Å), and is 10.7 Å thick, with its lowest 50% of atoms held and Si outermost. In rev-vdW-DF2 it had the lowest surface energy of 18 endings of 9 low-index faces that aren't polar, each in its smallest cell, at chemical potentials midway between those of the film's equilibria with its two neighbouring solids. In rev-vdW-DF2's tests of this slab with Cl, CO and an adatom, a finer k-mesh than the energies' moved an energy of adsorption by up to 0.02 eV (1.6%), a wider cell (where the site was the same) by 0.01 eV (1.2%), and more held layers by 0.09 eV (7.5%), where the percentages are of those energies' mean size.", "method": "Plane-wave PAW DFT in our DFT code. rev-vdW-DF2 made the structures and vibrations, from starts that learned potentials proposed, and r²SCAN+rVV10, optB88-vdW and RPBE are single points on those structures. optB88-vdW is close kin to rev-vdW-DF2, so their agreement shows little. RPBE has no dispersion, so it binds large fragments too weakly, to the slab and to each other. A star marks what is adsorbed. Energies are electronic, with no zero-point energy unless they say so. PET-MAD ran with D3 dispersion. The slab is Co48Si96, with its lowest 72 atoms held, in a cell of 1.49 nm² by 30 Å, with a dipole correction. Its k-mesh is 2×2 shifted for structures and 3×3 shifted for energies, which are extrapolated from a Gaussian smearing of 0.2 eV. Each energy had a search for lower electronic states. rev-vdW-DF2's also tested for a magnet, and the other methods have spin only where it found one. In a bond or a structure the slab's atoms are marked (s) and the layer's (l), and z is from the slab's highest atom under the layer alone. Atoms count as bonded within 1.22 times the sum of their covalent radii plus 0.1 Å, and hollows of different stacking aren't told apart. Wavenumbers are with the slab held still, so by the reduced mass the stretch of a bond to one of its atoms is too low, by up to about half where that atom is much the lighter. The layer is held still too, so the stretch of a heavy atom's bond to one of its light atoms can be several times too low. The layer's copies are spectators, and whatever the equation names is added to them. Every structure has that same count, which stay whole on the slab but are arranged anew, and its energy is taken against the layer alone, as its own search arranged it, which needn't be the lowest way. What is added can squeeze the spectators into the rest of a small cell, which can cost more than on a wide face at this coverage. Only a metal atom that is added, bare or in a complex, may bond to spectators, and not if one of its ligands is their like. Any other bond to one counts as another species, and so as another step. Whether such a layer would form, or last at a process's temperature, isn't tested here. Each reactant and product is at its lowest found, in a cell of its own with the whole layer. But Co(acac)2* was sought by landing the free molecule, so a lower form may lie behind a barrier. A path may pass through such a form, and the values still count from the given one.", "the_layer_alone_in_rev-vdW-DF2": {"copies_by_their_bonds": {"C to 1 Si": 6}}, "search": "The learned potential PET-MAD began 32 scans, tried tops in 128 further arrangements of the spectators, and refined the lowest. DFT tried 1 of its lowest paths, and a lower one may exist. Moves between sites, of the spectators too, are taken to be faster than the step.", "known_errors": ["Against 15 barriers of small molecules on Ru, Rh, Ir and NiAl, derived from measurements (three are those of functionals that match molecular beams, one of them RPBE), the mean absolute error was 0.41 eV (46% of the mean size) in rev-vdW-DF2, 0.50 (55%) in r²SCAN+rVV10, 0.35 (39%) in optB88-vdW and 0.16 (18%) in RPBE. On average rev-vdW-DF2 put the 7 from the gas 0.56 eV (77%) too low, the 5 splittings on the surface 0.29 eV (31%) too low and the 3 recombinations 0.28 eV (22%) too high. In rev-vdW-DF2, 29 differences between them of over 0.2 eV (0.87 on average) were 58% off, and 86% had the right sign. So rev-vdW-DF2 missed our pass mark (0.2 eV and 25%, with differences under 50% off and 85% right in sign). RPBE met it. Trends between faces are barely tested. No measured case had a halogen, a precursor or a large ligand, or was on Mo or a silicide.", "In all 26 whole reactions that were checked against tabulated enthalpies (of metal halides, carbonyls and RuO₄), all four methods put the way from the gaseous precursor to the film too far uphill, by a mean 1.6 to 1.9 eV a molecule (47% to 57% of the mean size). Their spread doesn't show this error, and how it's shared among the steps is unknown.", "That check is of clean faces. Among spectators only two values were checked, water's binding among O on Ru and CO's barrier to burning among O on Rh (with 0.44 of a layer, against the measured 0.5), and the mean absolute error was 0.18 eV (20% of the mean size) in rev-vdW-DF2, 0.33 (37%) in r²SCAN+rVV10, 0.18 (21%) in optB88-vdW and 0.27 (30%) in RPBE. These are too few for a pass.", "A lower arrangement may exist. A fragment that is no step's reactant has seldom had such a start.", "Of 161 random states and tops on covered faces, a search twice as long from another seed found one lower by over 0.1 eV for 29 (18%), by 1.12 eV at most, and only a higher one for 25. It found one for 1 of the 2 that had none.", "In 14 random cases with no spin in the narrower cells, VASP's r²SCAN+rVV10 gave the saddles' heights over their two ends within 0.008 eV of this program's on average (1.0% of their mean size), and 0.04 eV at worst."], "outcome": "The top is a saddle that was converged on DFT's forces, with a negative curvature along its mode. DFT relaxations from its two sides gave the structures before and after it. Those could stop at 0.05 eV/Å, so either may be a shelf and no true minimum. It's the highest point of a path of several stages, not all of which DFT followed. The reactants are still whole on both sides of this saddle, so it only changes how they're bound. A further search went on from there towards the products, and its top lies 0.46 eV lower in rev-vdW-DF2.", "top_above_the_reactants_eV": {"covered": {"r²SCAN+rVV10": 0.49, "optB88-vdW": 0.49, "RPBE": 0.48}, "clean": {"r²SCAN+rVV10": 0.54, "optB88-vdW": 0.65, "RPBE": 0.35}}, "top_above_the_free_molecule_eV": {"covered": {"r²SCAN+rVV10": -2.07, "optB88-vdW": -1.23, "RPBE": 1.67, "signs": "differ, but only by RPBE's"}, "clean": {"r²SCAN+rVV10": -1.63, "optB88-vdW": -1.34, "RPBE": 1.03}}, "rise_of_the_top_from_the_clean_face_eV": {"r²SCAN+rVV10": -0.44, "optB88-vdW": 0.11, "RPBE": 0.63, "signs": "differ"}, "entrance": "PET-MAD pressed the molecule through the layer onto the slab and lifted it off in several ways, and DFT relaxed only the highest point of the lowest one or two, with the height of its centre held and springs that keep its bonds from stretching far, which can raise it. A point whose layer then moved by over 0.8 Å is passed over, so the easiest way in may be lower. It lay 3.4 Å from the slab, and at -0.63 eV against the free molecule in rev-vdW-DF2. So no clear barrier over the gas was seen, but the potential may hide one further in. The layer moved by up to 0.5 Å in that relaxation, so a point further in may lie higher.", "rates": {"about": "By transition-state theory, at kT/h over the highest in free energy of the top and the two sides, with no tunnelling, diffusion or count of equivalent paths. Where two fragments meet, a constant is per site, and is to be multiplied by both coverages. The adsorbate's atoms vibrate harmonically on a rigid slab, with imaginary modes and those under 50 cm⁻¹ raised to that, which understates the entropy of what is loosely bound. They leave out the layer's own vibrations and the entropy of its arrangements. The products apart have no energy here, so no rise to them is counted.", "°C": [200, 300, 400], "forward": {"rev-vdW-DF2_zero_point_change_to_the_top_eV": 0.01, "rev-vdW-DF2_prefactor_over_the_top_at_300_°C_per_s": "7.5e+12", "log10_rate_constant_per_s": {"rev-vdW-DF2": [7.3, 8.3, 9.0], "r²SCAN+rVV10": [7.5, 8.5, 9.2], "optB88-vdW": [7.5, 8.5, 9.1], "RPBE": [7.6, 8.5, 9.2], "range": [0.3, 0.2, 0.2], "range_without_RPBE": [0.2, 0.2, 0.2]}}, "from_the_gas": {"about": "Of an ideal gas that is trapped at every collision, and then either leaves or takes this step, on 15 sites a nm². It assumes a free way to where the path begins, which may be a ready hole in the layer, so the real chance may be orders of magnitude lower.", "collisions_per_site_and_s_at_10_Pa": [5000.0, 4600.0, 4200.0], "log10_chance_per_collision_if_the_way_in_is_free": {"rev-vdW-DF2": [0.0, 0.0, 0.0], "r²SCAN+rVV10": [0.0, 0.0, 0.0], "optB88-vdW": [0.0, 0.0, 0.0], "RPBE": [-25.2, -22.1, -19.8], "range": [25.2, 22.1, 19.8], "range_without_RPBE": [0.0, 0.0, 0.0]}}}, "in_rev-vdW-DF2": {"apart": {"Co(acac)2*": "Co to 1 Co and 2 Si; C to 1 Co and 1 Si; O to 1 Si (×3); C to 1 Si"}, "along_the_path": {"before": {"eV_against_the_top_on_the_structures_mesh": -0.38, "parting_Co1–O29_Å": 2.18, "bonded": "Co to 1 Co and 1 Si; C to 1 Co and 1 Si; O to 1 Si (×2); C to 1 Si"}, "top": {"eV_against_the_top_on_the_structures_mesh": 0.0, "parting_Co1–O29_Å": 2.14, "bonded": "Co to 1 Co and 1 Si; C to 1 Co and 1 Si; O to 1 Si (×2); C to 1 Si"}, "after": {"eV_against_the_top_on_the_structures_mesh": -0.53, "parting_Co1–O29_Å": 2.08, "bonded": "Co to 1 Co and 2 Si; C to 1 Co and 1 Si; O to 1 Si (×3); C to 1 Si"}}, "at_the_top": {"bonds_to_the_slab_Å": {"Co1–Si(s)": [2.25], "Co1–Co(s)": [2.58], "C6–Co(s)": [2.07], "C6–Si(s)": [2.4], "O7–Si(s)": [1.73], "C8–Si(s)": [2.03], "O29–Si(s)": [1.83]}, "own_bonds_Å": {"C2–C6": 1.52, "Co1–O7": 2.12, "C6–O7": 1.5, "C6–C8": 1.54, "C8–C10": 1.46, "C10–C11": 1.5, "Co1–O15": 1.93, "C16–C20": 1.51, "C20–C22": 1.44, "C22–C24": 1.37, "C24–C25": 1.49, "Co1–O29": 2.14, "C24–O29": 1.36}, "bader_charge_e": -1.94, "bader_charges_e": {"Co1": 0.67, "C2": 0.03, "C6": 0.2, "C8": -0.48, "C10": 0.82, "C11": 0.01, "O15": -1.12, "C16": -0.01, "C20": 0.86, "O21": -1.14, "C22": -0.03, "C24": 0.56, "C25": 0.02, "O29": -1.33}, "work_function_eV": {"the_layer_alone": 4.39, "with_it": 3.38}, "moment_of_the_cell_μB": 1.93, "wavenumbers_cm-1": "125i 61 72 85 87 96 110 122 131 133 147 163 166 179 182 201 208 219 249 251 257 282 296 315 361 363 410 439 473 474 521 524 594 606 615 631 677 701 801 821 886 916 924 957 977 978 992 1000 1005 1012 1019 1045 1090 1144 1171 1214 1317 1330 1334 1337 1342 1351 1403 1407 1411 1413 1418 1420 1428 1430 1461 1507 1581 2881 2930 2931 2944 2964 2973 2987 2997 3011 3031 3045 3050 3052 3090", "to_the_nearest_spectators_Å": ["H3–H(l) 2.07", "H9–H(l) 2.20", "H27–H(l) 2.23"], "structure_Å": "Co1 0.00 0.00 1.45; C2 2.58 3.30 2.46; H3 2.07 4.22 2.17; H4 3.66 3.52 2.55; H5 2.21 2.99 3.46; C6 2.33 2.18 1.45; O7 0.85 1.94 1.52; C8 3.16 0.94 1.85; H9 4.11 1.30 2.28; C10 2.58 -0.04 2.76; C11 3.41 -0.53 3.92; H12 3.06 -1.51 4.27; H13 3.31 0.20 4.74; H14 4.48 -0.57 3.66; O15 1.40 -0.50 2.67; C16 -2.70 -3.50 3.62; H17 -2.96 -4.26 2.86; H18 -3.53 -3.38 4.33; H19 -1.82 -3.88 4.16; C20 -2.33 -2.22 2.92; O21 -1.61 -2.28 1.89; C22 -2.81 -0.97 3.45; H23 -3.34 -1.01 4.40; C24 -2.70 0.26 2.86; C25 -3.21 1.49 3.53; H26 -3.82 1.25 4.41; H27 -2.36 2.12 3.84; H28 -3.80 2.08 2.82; O29 -2.08 0.47 1.68; Co(s) -0.49 0.52 -1.03; Si(s) 0.63 -1.35 -0.24; Co(s) 2.77 2.50 -0.54; Si(s) 0.53 2.38 -0.12; Si(s) 3.77 0.41 -0.01; Si(s) -2.64 0.49 -0.07; H(l) 0.30 5.29 2.33; H(l) 5.81 2.69 2.08; H(l) -1.88 3.53 2.18"}}, "notes": ["Each method takes the free molecule at its own lowest spin, with 1 unpaired electron in rev-vdW-DF2, but 3 in r²SCAN+rVV10. On the surface they all began from rev-vdW-DF2's spin, so one that favours another may bind it too weakly, by up to several tenths of an eV.", "Co(acac)2* is bound differently on the clean face (Co to 1 Si; C to 1 Si (×2); O to 1 Co and 1 Si), so the two faces' values are of unlike states.", "In RPBE the reactant lies above the free molecule at this structure, so barriers and rates from that state mean little there."], "doubts": ["Some of these results are doubtful; see the notes after them."], "notes_on_the_results": {"doubts": ["Co(acac)2*, with the layer, moves an atom of the slab by about 0.92 Å, so it doesn't simply lie on the face as that was cut.", "The top, with the layer, moves an atom of the slab by about 0.9 Å, so it doesn't simply lie on the face as that was cut."]}, "run_times": ["a search for a fragment's layers with the learned potential PET-MAD (224 atoms): 6,232 s on 16 vCPUs (AMD EPYC).", "anneals by molecular dynamics, and relaxations with a learned potential, and not DFT (168 atoms): 100 s on one shared H100.", "relaxations with a learned potential, and not DFT (168 atoms): 1 s on one shared H100.", "rev-vdW-DF2 relaxation of a slab in our DFT code, 5 runs (168 atoms): 196 to 982 s each on 16 vCPUs (AMD EPYC, Intel Xeon).", "rev-vdW-DF2 single point on a slab in our DFT code, with a search for lower electronic states, 3 runs (168 atoms): 64 to 915 s each on 16 vCPUs (AMD EPYC, Intel Xeon).", "a search for a fragment's poses with the learned potential PET-MAD (173 atoms): 4,195 s on 16 vCPUs (AMD EPYC).", "a search for a step's saddles with the learned potential PET-MAD, 3 runs (173 to 197 atoms): 6,501 to 9,227 s each on 16 vCPUs (AMD EPYC, Intel Xeon).", "a search for a fragment's poses among spectators with the learned potential PET-MAD (197 atoms): 3,134 s on 16 vCPUs (AMD EPYC).", "rev-vdW-DF2 search for a saddle and its ends in our DFT code, with the learned potential PET-MAD choosing the steps, 2 runs (197 atoms): 1,662 to 27,691 s each on 16 vCPUs (AMD EPYC).", "r²SCAN+rVV10 single point on a slab in our DFT code, with a search for lower electronic states (168 atoms): 525 s on 16 vCPUs (Intel Xeon).", "optB88-vdW single point on a slab in our DFT code, with a search for lower electronic states (168 atoms): 92 s on 16 vCPUs (AMD EPYC).", "RPBE single point on a slab in our DFT code, with a search for lower electronic states (168 atoms): 70 s on 16 vCPUs (AMD EPYC).", "rev-vdW-DF2 single point on a slab in our DFT code, with a search for lower electronic states (197 atoms): 575 s on 32 vCPUs (AMD EPYC).", "r²SCAN+rVV10 single point on a slab in our DFT code, with a search for lower electronic states (197 atoms): 1,047 s on 32 vCPUs (AMD EPYC).", "optB88-vdW single point on a slab in our DFT code, with a search for lower electronic states (197 atoms): 1,329 s on 32 vCPUs (Intel Xeon).", "RPBE single point on a slab in our DFT code, with a search for lower electronic states (197 atoms): 445 s on 32 vCPUs (AMD EPYC).", "rev-vdW-DF2 force constants of an adsorbate by finite differences in our DFT code, 5 runs (197 atoms): 1,710 to 2,437 s each on 16 vCPUs (AMD EPYC)."]}